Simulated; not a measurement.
{"formula": "Pt2Si", "space_group": "I4/mmm", "property": "dilute substitutional solute", "of": {"solute": "Nb"}, "method": {"name": "r²SCAN supercell, relaxed in a fixed cell and corrected for its strain", "program": "our DFT code", "known_error": "In pure non-magnetic metals, plain r²SCAN missed 22 measured heats of solution by 0.13 eV on average and up to 0.5, 32 changes of volume by 0.6 Å³ and up to 3.8, with transition metals' the worst, and 18 bindings with a vacancy by 0.07 eV and up to 0.2, and all three heats at saturation were 0.3 to 0.7 eV too high; no compound was checked."}, "notes": ["One atom of Nb took the place of one of Si or Pt in a supercell of 48 atoms that repeats every 9.9 Å, and the atoms were relaxed in the fixed cell. Each of two unlike sites was calculated.", "No site between the atoms was calculated. Each relaxation kept its starting symmetry, so a lower form with less would have been missed. Zero-point motion and the entropy of vibrations are left out.", "The values leave out spin–orbit coupling."], "caution": "Some of these results are doubtful; see the notes after them.", "values": {"replaces": "Si", "heat_of_solution_from_its_element_eV": 0.07, "chemical_potential_of_the_replaced_atom_for_that_heat_from_its_element_eV": -1.88, "replaces_at_saturation": "Pt", "heat_of_solution_at_saturation_eV": 1.87, "change_of_volume_Å3_per_solute_atom": 10.2}, "structure": {"cell": {"a": 3.945, "c": 5.952}, "sites": [["Pt", "4d", 0, 0.5, 0.25], ["Si", "2a", 0, 0, 0]], "relaxed_in": "r²SCAN", "starting_structure": "a measured one from the Crystallography Open Database"}, "ground_state": {"method": "r²SCAN", "program": "our DFT code", "energy_above_hull_meV_per_atom": 0, "magnetic_order": "none"}, "repeats": [{"of": "a solute", "report": ["Nb as a solute, by VASP in r²SCAN, with the atoms where our DFT code left them, and our DFT code's values in brackets: its heat of solution is 0.04 eV (0.07), its heat at saturation is 1.86 eV (1.87) and it changes the volume by 10.2 Å³ (10.2).", "Only the sites that gave those values were repeated. The repeat keeps the first calculation's atoms and supercell, so it doesn't show whether a lower form was missed, or test the supercell's size. It takes the first calculation's corrections for finer k-points and for the cell's swelling, its bulk modulus, and its chemical potentials as counted from the elements."], "run_times": {"this_calculation": ["Our DFT code, r²SCAN single point (3 atoms, 432 k-points): 3 s on 4 vCPUs (Intel Xeon 6975P-C)."]}}], "notes_on_the_results": {"notes": ["Its heat of solution on Si is 0.07 eV, counted from bcc Nb (space group Im-3m). That is for the growth of the host that favours the solute most, with a chemical potential, counted from the element at 0 K, of −1.88 eV for Si, in equilibrium with solid Pt₅Si₂ from our own calculations. It would be 0.67 eV on Pt, in the growth that favours each. So those differences aren't site preferences. In a growth in which the host is poorest in Si, the Nb prefers the site of Si to that of Pt by 1.31 eV. In a growth in which the host is poorest in Pt, the Nb prefers the site of Pt to that of Si by 0.81 eV. At saturation the heat on Pt is 1.87 eV, with chemical potentials, counted from the elements at 0 K, of −1.20 eV for Nb and −0.92 eV for Pt, in equilibrium with solid NbPtSi from the Materials Project. The higher that is, the less dissolves.", "Relaxing moves the nearest atoms: 8 Pt by 0.12 Å outwards on average. By the cell's stress and the host's bulk modulus, each atom of Nb would swell the crystal by 10.2 Å³, or 66% of a mean atom's volume. For the fixed cell's strain, 0.07 eV has been taken off its energy there. For so large a misfit, larger cells changed the heats by up to 0.2 eV in our tests. The Nb has next to no moment."]}, "run_times": {"this_property": ["Our DFT code, r²SCAN single point, 7 runs: from 9 s (3 atoms, 3,072 k-points) to 4.9 min (48 atoms, 192 k-points, spin-polarised) on 16 vCPUs (AMD EPYC), summing to 8.0 min.", "Our DFT code, r²SCAN relaxation in a fixed cell, 5 runs (48 atoms, 3×3×3 k-mesh): from 21 s (4 steps) to 77 s (spin-polarised, 3 steps) on 16 vCPUs (AMD EPYC), summing to 3.2 min.", "Its runs, timed or not, include those on the perfect crystal, but not any shared ones behind its elements' energies and its competing phases."]}}